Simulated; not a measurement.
{"formula": "Ta2PtTe6", "space_group": "C2/m", "property": "plasma frequency and Fermi velocity", "method": {"name": "r²SCAN+rVV10", "program": "The DFT code and BoltzTraP2 26.3.1", "known_error": "In our tests on 28 metals, its plasma frequencies missed the measured ones by 13% in the median and were mostly too high, most of all in the magnets Fe and FeSn, at 1.7 and 2.6 times the measured."}, "notes": ["BoltzTraP2 interpolated the bands from 4717 irreducible k-points. The sums over the Fermi surface are at 300 K, without spin–orbit coupling. The plasma frequency is Drude's, unscreened. All electrons are taken to have one mean free path λ, which isn't calculated. Correlations that make electrons heavier are left out."], "structure": {"cell": {"a": 17.14, "b": 3.7, "c": 8.071, "beta": 105.87}, "sites": [["Pt", "2a", 0, 0, 0], ["Ta", "4i", 0.3139, 0, 0.6198], ["Te", "4i", 0.1504, 0, 0.6065], ["Te", "4i", 0.1635, 0, 0.1037], ["Te", "4i", 0.4866, 0, 0.7554]], "relaxed_in": "r²SCAN+rVV10", "starting_structure": "a calculated one from the Alexandria database"}, "values": {"plasma_frequency_eV": 2.35, "rms_fermi_velocity_1e5_m_per_s": 3.35, "resistivity_times_mean_free_path_1e-16_ohm_m2": 32.8, "lowest_plasma_frequency_eV": 1.2, "highest_plasma_frequency_eV": 3.13, "resistivity_times_mean_free_path_along_best_axis_1e-16_ohm_m2": 19.7, "resistivity_times_mean_free_path_along_worst_axis_1e-16_ohm_m2": 112}, "ground_state": {"method": "r²SCAN+rVV10", "program": "dft", "energy_above_hull_meV_per_atom": 31, "magnetic_order": "none"}, "notes_on_the_results": {"notes": ["The plasma frequency is 3.13 eV along b, 2.30 at 18° from [101] and 1.20 at 23° from [10−1], with a root mean square of 2.35. On their own k-mesh, these sums have 0.51 states per eV and atom at the Fermi level.", "The resistivity times λ is 19.7 × 10⁻¹⁶ Ω m² along b, 31.4 at 17° from [101] and 112 at 24° from [10−1], with a harmonic mean of 32.8."]}, "run_times": {"this_property": ["r²SCAN+rVV10 single point with band energies, 12 runs (9 atoms, 192 k-points): from 14 s (bands at 112 k-points) to 79 s (bands at 1,573 k-points) on 16 vCPUs (AMD EPYC), summing to 5.6 min.", "BoltzTraP2, band interpolation and Boltzmann transport, 4 runs (9 atoms, 5 bands): from 2 s (239 irreducible k-points) to 14 s (1,796 irreducible k-points) on 4 vCPUs (AMD EPYC), summing to 23 s.", "BoltzTraP2, band interpolation and Boltzmann transport (9 atoms, 5 bands, 4,717 irreducible k-points): 47 s on 32 vCPUs (Intel Xeon).", "Together these used 1.9 vCPU-hours."]}}